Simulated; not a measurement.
{"series": "direct exchange between the top two layers, as the dopant changes (crystal: Si; face: (001)-2×1; cover: none; strain: strained by −3.0% in its plane)", "what_changes": "the dopant", "about": "These values are gathered from the members' own records, and the series may have further members that aren't given here. A pair of members is compared in the methods that have both. The methods disagree on it if two put it in opposite orders, each by more than any stated margin, and it's otherwise too close to tell if one is within that margin. Signs are counted likewise. A percentage is null where the mean size is within the margin. Agreement between methods doesn't show that they're right.", "quantities": [{"quantity": "the barrier from the lowest earlier minimum on the surface to the saddle, in eV", "methods_and_checks": ["Plane-wave PAW DFT on slabs in the DFT code, with no zero-point terms. A learned potential proposed the structures, r²SCAN+rVV10 converged them, and any other method is a single point on those. This sort of step hasn't been checked against measurements. Where 17 of our saddles' energies from the gas were set against experiments, mostly for small molecules on silicon and metals, r²SCAN+rVV10 was off by 0.38 eV on average (70% of their mean size), and too low in 16. On the same structures the error was 0.30 eV (55%) in rev-vdW-DF2, 0.28 eV (51%) in RPBE. RPBE has no dispersion term, so can put a state that dispersion binds, as it does a large adsorbed molecule, far too high. The methods' agreement is therefore also counted without it."], "members": [{"member": "Al", "note": "Its own record lists a doubt.", "r²SCAN+rVV10": 1.14, "HSE06-D3(BJ)": 1.22, "rev-vdW-DF2": 0.9, "RPBE": 0.88}, {"member": "As", "note": "Its own record lists a doubt. In one of its states a bare dimer is flat, and the methods disagree on what that costs.", "r²SCAN+rVV10": 0.99, "HSE06-D3(BJ)": 1.34, "rev-vdW-DF2": 0.9, "RPBE": 0.87}, {"member": "Bi", "note": "The program warned of one of its states in HSE06-D3(BJ).", "r²SCAN+rVV10": 0.52, "HSE06-D3(BJ)": 0.64, "rev-vdW-DF2": 0.45, "RPBE": 0.49}, {"member": "C", "note": "Its own record lists a doubt. In one of its states a bare dimer is flat, and the methods disagree on what that costs.", "r²SCAN+rVV10": 2.68, "HSE06-D3(BJ)": 2.89, "rev-vdW-DF2": 2.64, "RPBE": 2.74}, {"member": "Ga", "note": "Its own record lists a doubt.", "r²SCAN+rVV10": 0.99, "HSE06-D3(BJ)": 1.03, "rev-vdW-DF2": 0.72, "RPBE": 0.65}, {"member": "Ge", "note": "Its own record lists a doubt. In one of its states a bare dimer is flat, and the methods disagree on what that costs.", "r²SCAN+rVV10": 1.42, "HSE06-D3(BJ)": 1.61, "rev-vdW-DF2": 1.11, "RPBE": 1.09}, {"member": "In", "note": "Its own record lists a doubt.", "r²SCAN+rVV10": 0.68, "HSE06-D3(BJ)": 0.75, "rev-vdW-DF2": 0.49, "RPBE": 0.46}, {"member": "P", "note": "Its own record lists a doubt. ", "r²SCAN+rVV10": 1.28, "HSE06-D3(BJ)": 1.48, "rev-vdW-DF2": 1.1, "RPBE": 1.07}, {"member": "Sb", "note": "Its own record lists a doubt. ", "r²SCAN+rVV10": 0.53, "HSE06-D3(BJ)": 0.75, "rev-vdW-DF2": 0.4, "RPBE": 0.43}, {"member": "Sn", "r²SCAN+rVV10": 0.93, "HSE06-D3(BJ)": 1.04, "rev-vdW-DF2": 0.82, "RPBE": 0.91}], "agreement": {"margin": 0.03, "all methods but RPBE": {"on_each_member's_sign": {"agree": 10, "disagree": 0}, "on_each_pair's_order": {"agree": 39, "disagree": 3, "too_close_to_tell": 3}}, "all methods": {"on_each_member's_sign": {"agree": 10, "disagree": 0}, "on_each_pair's_order": {"agree": 36, "disagree": 4, "too_close_to_tell": 5}}, "HSE06-D3(BJ) against r²SCAN+rVV10": {"on_each_member's_sign": {"agree": 10, "disagree": 0}, "on_each_pair's_order": {"agree": 40, "disagree": 1, "too_close_to_tell": 4}, "mean_difference": 0.159, "mean_absolute_difference_as_percent_of_the_mean_size": 14.2, "mean_absolute_difference_in_changes_between_members_as_percent_of_their_mean_size": 16.5}, "rev-vdW-DF2 against r²SCAN+rVV10": {"on_each_member's_sign": {"agree": 10, "disagree": 0}, "on_each_pair's_order": {"agree": 40, "disagree": 1, "too_close_to_tell": 4}, "mean_difference": -0.163, "mean_absolute_difference_as_percent_of_the_mean_size": 14.6, "mean_absolute_difference_in_changes_between_members_as_percent_of_their_mean_size": 16.6}, "RPBE against r²SCAN+rVV10": {"on_each_member's_sign": {"agree": 10, "disagree": 0}, "on_each_pair's_order": {"agree": 36, "disagree": 2, "too_close_to_tell": 7}, "mean_difference": -0.157, "mean_absolute_difference_as_percent_of_the_mean_size": 15.1, "mean_absolute_difference_in_changes_between_members_as_percent_of_their_mean_size": 25.2}}}, {"quantity": "the largest rise on the whole way from the reactants to the products, any desorption included, in eV", "methods_and_checks": ["Plane-wave PAW DFT on slabs in the DFT code, with no zero-point terms. A learned potential proposed the structures, r²SCAN+rVV10 converged them, and any other method is a single point on those. This sort of step hasn't been checked against measurements. Where 17 of our saddles' energies from the gas were set against experiments, mostly for small molecules on silicon and metals, r²SCAN+rVV10 was off by 0.38 eV on average (70% of their mean size), and too low in 16. On the same structures the error was 0.30 eV (55%) in rev-vdW-DF2, 0.28 eV (51%) in RPBE. RPBE has no dispersion term, so can put a state that dispersion binds, as it does a large adsorbed molecule, far too high. The methods' agreement is therefore also counted without it."], "members": [{"member": "Al", "note": "Its own record lists a doubt.", "r²SCAN+rVV10": 1.14, "HSE06-D3(BJ)": 1.22, "rev-vdW-DF2": 0.9, "RPBE": 0.88}, {"member": "As", "note": "Its own record lists a doubt. In one of its states a bare dimer is flat, and the methods disagree on what that costs.", "r²SCAN+rVV10": 0.99, "HSE06-D3(BJ)": 1.34, "rev-vdW-DF2": 0.9, "RPBE": 0.87}, {"member": "Bi", "note": "The program warned of one of its states in HSE06-D3(BJ).", "r²SCAN+rVV10": 0.52, "HSE06-D3(BJ)": 0.64, "rev-vdW-DF2": 0.45, "RPBE": 0.49}, {"member": "C", "note": "Its own record lists a doubt. In one of its states a bare dimer is flat, and the methods disagree on what that costs.", "r²SCAN+rVV10": 2.68, "HSE06-D3(BJ)": 2.89, "rev-vdW-DF2": 2.64, "RPBE": 2.74}, {"member": "Ga", "note": "Its own record lists a doubt.", "r²SCAN+rVV10": 0.99, "HSE06-D3(BJ)": 1.03, "rev-vdW-DF2": 0.72, "RPBE": 0.65}, {"member": "Ge", "note": "Its own record lists a doubt. In one of its states a bare dimer is flat, and the methods disagree on what that costs.", "r²SCAN+rVV10": 1.42, "HSE06-D3(BJ)": 1.61, "rev-vdW-DF2": 1.11, "RPBE": 1.09}, {"member": "In", "note": "Its own record lists a doubt.", "r²SCAN+rVV10": 0.68, "HSE06-D3(BJ)": 0.75, "rev-vdW-DF2": 0.49, "RPBE": 0.46}, {"member": "P", "note": "Its own record lists a doubt. ", "r²SCAN+rVV10": 1.28, "HSE06-D3(BJ)": 1.48, "rev-vdW-DF2": 1.1, "RPBE": 1.07}, {"member": "Sb", "note": "Its own record lists a doubt. ", "r²SCAN+rVV10": 0.53, "HSE06-D3(BJ)": 0.75, "rev-vdW-DF2": 0.4, "RPBE": 0.43}, {"member": "Sn", "r²SCAN+rVV10": 0.93, "HSE06-D3(BJ)": 1.04, "rev-vdW-DF2": 0.82, "RPBE": 0.91}], "agreement": {"margin": 0.03, "all methods but RPBE": {"on_each_member's_sign": {"agree": 10, "disagree": 0}, "on_each_pair's_order": {"agree": 39, "disagree": 3, "too_close_to_tell": 3}}, "all methods": {"on_each_member's_sign": {"agree": 10, "disagree": 0}, "on_each_pair's_order": {"agree": 36, "disagree": 4, "too_close_to_tell": 5}}, "HSE06-D3(BJ) against r²SCAN+rVV10": {"on_each_member's_sign": {"agree": 10, "disagree": 0}, "on_each_pair's_order": {"agree": 40, "disagree": 1, "too_close_to_tell": 4}, "mean_difference": 0.159, "mean_absolute_difference_as_percent_of_the_mean_size": 14.2, "mean_absolute_difference_in_changes_between_members_as_percent_of_their_mean_size": 16.5}, "rev-vdW-DF2 against r²SCAN+rVV10": {"on_each_member's_sign": {"agree": 10, "disagree": 0}, "on_each_pair's_order": {"agree": 40, "disagree": 1, "too_close_to_tell": 4}, "mean_difference": -0.163, "mean_absolute_difference_as_percent_of_the_mean_size": 14.6, "mean_absolute_difference_in_changes_between_members_as_percent_of_their_mean_size": 16.6}, "RPBE against r²SCAN+rVV10": {"on_each_member's_sign": {"agree": 10, "disagree": 0}, "on_each_pair's_order": {"agree": 36, "disagree": 2, "too_close_to_tell": 7}, "mean_difference": -0.157, "mean_absolute_difference_as_percent_of_the_mean_size": 15.1, "mean_absolute_difference_in_changes_between_members_as_percent_of_their_mean_size": 25.2}}}, {"quantity": "the reaction energy, in eV", "methods_and_checks": ["Plane-wave PAW DFT on slabs in the DFT code, with no zero-point terms. A learned potential proposed the structures, r²SCAN+rVV10 converged them, and any other method is a single point on those. This sort of step hasn't been checked against measurements. Where 17 of our saddles' energies from the gas were set against experiments, mostly for small molecules on silicon and metals, r²SCAN+rVV10 was off by 0.38 eV on average (70% of their mean size), and too low in 16. On the same structures the error was 0.30 eV (55%) in rev-vdW-DF2, 0.28 eV (51%) in RPBE. RPBE has no dispersion term, so can put a state that dispersion binds, as it does a large adsorbed molecule, far too high. The methods' agreement is therefore also counted without it."], "members": [{"member": "Al", "note": "Its own record lists a doubt.", "r²SCAN+rVV10": -0.55, "HSE06-D3(BJ)": -0.61, "rev-vdW-DF2": -0.48, "RPBE": -0.45}, {"member": "As", "note": "Its own record lists a doubt. In one of its states a bare dimer is flat, and the methods disagree on what that costs.", "r²SCAN+rVV10": -1.04, "HSE06-D3(BJ)": -0.97, "rev-vdW-DF2": -0.93, "RPBE": -0.95}, {"member": "Bi", "r²SCAN+rVV10": -1.8, "HSE06-D3(BJ)": -1.7, "rev-vdW-DF2": -1.65, "RPBE": -1.7}, {"member": "C", "note": "Its own record lists a doubt. In one of its states a bare dimer is flat, and the methods disagree on what that costs.", "r²SCAN+rVV10": -0.3, "HSE06-D3(BJ)": -0.31, "rev-vdW-DF2": -0.17, "RPBE": -0.19}, {"member": "Ga", "note": "Its own record lists a doubt. In rev-vdW-DF2 and RPBE another of its products lies lower.", "r²SCAN+rVV10": -0.62, "HSE06-D3(BJ)": -0.68, "rev-vdW-DF2": -0.56, "RPBE": -0.57}, {"member": "Ge", "note": "Its own record lists a doubt. In one of its states a bare dimer is flat, and the methods disagree on what that costs.", "r²SCAN+rVV10": -0.37, "HSE06-D3(BJ)": -0.36, "rev-vdW-DF2": -0.41, "RPBE": -0.44}, {"member": "In", "note": "Its own record lists a doubt. The program warned of one of its states in HSE06-D3(BJ).", "r²SCAN+rVV10": -0.91, "HSE06-D3(BJ)": -0.94, "rev-vdW-DF2": -0.87, "RPBE": -0.89}, {"member": "P", "note": "Its own record lists a doubt.", "r²SCAN+rVV10": -0.75, "HSE06-D3(BJ)": -0.71, "rev-vdW-DF2": -0.63, "RPBE": -0.65}, {"member": "Sb", "note": "Its own record lists a doubt.", "r²SCAN+rVV10": -1.35, "HSE06-D3(BJ)": -1.23, "rev-vdW-DF2": -1.25, "RPBE": -1.26}, {"member": "Sn", "r²SCAN+rVV10": -0.83, "HSE06-D3(BJ)": -0.84, "rev-vdW-DF2": -0.87, "RPBE": -0.89}], "agreement": {"margin": 0.03, "all methods but RPBE": {"on_each_member's_sign": {"agree": 10, "disagree": 0}, "on_each_pair's_order": {"agree": 42, "disagree": 0, "too_close_to_tell": 3}}, "all methods": {"on_each_member's_sign": {"agree": 10, "disagree": 0}, "on_each_pair's_order": {"agree": 41, "disagree": 0, "too_close_to_tell": 4}}, "HSE06-D3(BJ) against r²SCAN+rVV10": {"on_each_member's_sign": {"agree": 10, "disagree": 0}, "on_each_pair's_order": {"agree": 43, "disagree": 0, "too_close_to_tell": 2}, "mean_difference": 0.017, "mean_absolute_difference_as_percent_of_the_mean_size": 6.0, "mean_absolute_difference_in_changes_between_members_as_percent_of_their_mean_size": 14.4}, "rev-vdW-DF2 against r²SCAN+rVV10": {"on_each_member's_sign": {"agree": 10, "disagree": 0}, "on_each_pair's_order": {"agree": 44, "disagree": 0, "too_close_to_tell": 1}, "mean_difference": 0.07, "mean_absolute_difference_as_percent_of_the_mean_size": 10.1, "mean_absolute_difference_in_changes_between_members_as_percent_of_their_mean_size": 14.6}, "RPBE against r²SCAN+rVV10": {"on_each_member's_sign": {"agree": 10, "disagree": 0}, "on_each_pair's_order": {"agree": 43, "disagree": 0, "too_close_to_tell": 2}, "mean_difference": 0.053, "mean_absolute_difference_as_percent_of_the_mean_size": 9.3, "mean_absolute_difference_in_changes_between_members_as_percent_of_their_mean_size": 13.8}}}]}